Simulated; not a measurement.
{"formula": "CaNi2Zn10", "space_group": "Fmmm", "property": "optical response and colour of a metal", "method": {"name": "r²SCAN", "program": "dft", "known_error": "In our tests on 21 metals, its reflectance near 633 nm missed the measured one by 4 percentage points in the median, but by 19 to 28 in copper, TiN and AuAl₂, and in an earlier test by 38 in VN."}, "notes": ["The spectrum is that of independent particles, without local fields or spin–orbit coupling. The free electrons' damping isn't calculated, but taken as 0.1 eV. The transitions between bands are smeared by 0.1 eV, and their lifetimes, which would smooth peaks and dips, are left out.", "A reflectance is a flat surface's at normal incidence, and the colour is that of its mirror reflection in daylight. They and ε are means over polarisations. The film is free-standing and has that mean ε, and the sunlight is AM1.5G. The sphere is far smaller than the wavelength, and a value for a range is a mean over photon energy.", "The lowest plasmon is taken as the first energy at which ε₁ rises through zero with an ε₂ under 2, or under 5 if that zero is sharp. The strongest peak of energy loss can lie far higher. Over 8 eV ε₁ often grazes zero, so the plasmon can be many eV wide, and another zero could have counted. Its energy hasn't been tested against measurement."], "structure": {"cell": {"a": 5.008, "b": 12.355, "c": 12.28}, "sites": [["Ca", "4a", 0, 0, 0], ["Ni", "8e", 0.25, 0.25, 0], ["Zn", "8d", 0.25, 0, 0.25], ["Zn", "16m", 0, 0.1147, 0.3927], ["Zn", "16m", 0, 0.1804, 0.1662]], "relaxed_in": "r²SCAN", "starting_structure": "a calculated one from the Alexandria database"}, "values": {"unscreened_plasma_energy_of_free_electrons_eV": 5.08, "least_unscreened_plasma_energy_over_polarisations_eV": 4.94, "polarisation_of_plasmon_and_onset": "none, as they are those of the mean ε", "lowest_plasmon_eV": 12.46, "interband_onset_eV": null, "reflectance_percent": {"450 nm": 66, "550 nm": 66, "633 nm": 66, "650 nm": 66}, "permittivity_at_633_nm": {"ε1": -10, "ε2": 21}, "interband_ε2": {"0.5 eV": 139, "0.75 eV": 77, "1 eV": 42, "1.25 eV": 26, "1.5 eV": 20, "2 eV": 21, "3 eV": 12, "5 eV": 5.9}, "plasmonic_quality_−ε1/ε2_at_633_nm": 0.49, "colour_CIELAB": {"L*": 85, "a*": 0, "b*": 0, "C*": 0}, "sunlight_absorbed_by_an_opaque_piece_percent": 27, "daylight_through_a_10_nm_film_percent": 20, "width_of_hyperbolic_range_eV": 0.0, "absorption_of_a_small_sphere_in_water_um2_per_um3": {"400 to 700 nm": 14, "700 to 1350 nm": 3.6}, "mean_interband_ε2_from_800_to_2500_nm": 52}, "ground_state": {"method": "r²SCAN", "program": "dft", "energy_above_hull_meV_per_atom": 47, "magnetic_order": "none"}, "notes_on_the_results": {"notes": ["The free electrons' plasma energy is 5.08 eV (4.9 along a, 5.2 along b and 5.1 along c). With the transitions between bands, the lowest plasmon lies at 12.46 eV, where the mean ε₁ rises through zero and ε₂, with the free electrons' part, is 0.87.", "The mean ε₂ of the transitions between bands is already over 1 at 0.3 eV, the lowest energy that is looked at, so no onset is given. A clear window, in which it stays under 1 just above the plasmon, is looked for only where the plasmon lies under 5 eV.", "At 633 nm, depending on the polarisation, it reflects 64% along a, 66% along b and 66% along c, a contrast of 2 points.", "The absorption of a small sphere of it in water has no strong, clear peak between 0.5 and 5 eV, but rises to 88 μm² per μm³ by 5 eV. The sphere's plasmon needs ε₁ near −3.5 and a small ε₂."]}, "run_times": {"this_property": ["r²SCAN single point with independent-particle optics (13 atoms, 375 k-points, 160 bands, k·p interpolation between the k-points): 2.6 min on 4 vCPUs (AMD EPYC)."]}}